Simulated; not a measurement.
{"material": "amorphous Lu₂O₃ on 4H-SiC", "family": "amorphous insulators on GaN and silicon carbide", "design": {"channel": "4H-SiC", "host": "Lu", "guest": null, "share": 0.1, "nitrogen": 0}, "what": "one cell of amorphous Lu₂O₃", "formula": "Lu40O60", "method": "Quenched from the melt with the learned potential PET-MAD, which also gave the vibrations, and relaxed with its cell in r²SCAN (our DFT code). The gap with vibrations is from one snapshot, so its difference from the gap at rest is noisy. A gap is at Γ. It passes over one filled level for every 20 anions, and up to as many empty ones that are spread over fewer than ten atoms. The optical permittivity is from r²SCAN in VASP.", "check_against_measurements": {"summary": "Barriers for holes were compared with 18 photoemission values from three groups, mostly of simple oxides on GaN. A change of insulator within one group's values was 0.63 eV off, against 1.03 eV for predicting no change, but among the metal oxides alone it was hardly better than predicting no change. Barriers for electrons failed the same check (1.6 eV off, no better than no change), and oxynitrides, the interface's own dipole and the other properties are unchecked.", "properties": {"barrier for holes": {"bar": "missed, with an error in a change of 0.63 eV, where 0.5 was allowed and predicting no change gives 1.03", "least_change_taken_as_resolved": "0.65 eV"}}, "failed": {"barrier for electrons": "an error in a change of 1.63 eV, against a bar of 0.50 and 1.60 for predicting no change"}}, "known_limit": "Against 12 measured cases on GaN and SiC, ten of this method's conduction edges were within about 0.8 eV, as often high as low. MgO's was about 3 eV too low, and that of an oxide of Al and Ti 1.5 eV too high. So a change in the barrier for electrons between insulators was no better than predicting none.", "caveats": ["By our own rule, a cell is partly crystallised if its cations' strongest Bragg peak is over half a perfect crystal's. Glassy ones have 0.15 to 0.4 of it, and some lie between.", "The hybrid's gaps of these glasses can miss those of real films by about 2 eV either way. Silica's is 9.9 eV against a measured 8.9 (Afanas'ev and Stesmans, 2000), and MgO's barriers on GaN are 2.3 eV for holes and 0.1 for electrons, against a measured 1.2 and 2.8 (Supardan and colleagues, 2019)."], "quench_ps": 13.8, "partly_crystallised": false, "density_g_cm3": 8.955, "optical_permittivity_zz": 3.575, "gap_ev": {"r2scan": 3.619, "hse06": 4.802, "dielectric_dependent_pbe0": 5.81, "dielectric_dependent_pbe0_with_vibrations": 5.707}, "cations": {"Lu": {"anions_around": 6.025, "median_bond_angstrom": 2.22}}, "largest_force_left_ev_angstrom": 0.02, "structure_from_learned_potential": {"lattice_angstrom": [[11.331, 0.0, 0.0], [0.0, 11.331, 0.0], [0.0, 0.0, 11.331]], "sites_fractional": [["O", 0.0775, 0.0626, 0.2409], ["Lu", 0.4046, 0.621, 0.4238], ["O", 0.4384, 0.8965, 0.8309], ["O", 0.5337, 0.1994, 0.9412], ["Lu", 0.8735, 0.1217, 0.6156], ["Lu", 0.7488, 0.4145, 0.1286], ["O", 0.8804, 0.9253, 0.6561], ["Lu", 0.7444, 0.6675, 0.3046], ["O", 0.0525, 0.5279, 0.961], ["O", 0.0827, 0.9439, 0.8219], ["Lu", 0.7196, 0.2033, 0.8959], ["O", 0.5089, 0.2428, 0.4159], ["Lu", 0.8921, 0.3987, 0.417], ["O", 0.6439, 0.3106, 0.7469], ["O", 0.6722, 0.7937, 0.9517], ["Lu", 0.2904, 0.6618, 0.6919], ["Lu", 0.9229, 0.1687, 0.1612], ["Lu", 0.0618, 0.1352, 0.4138], ["O", 0.2744, 0.9528, 0.6443], ["Lu", 0.0664, 0.9057, 0.6377], ["O", 0.3835, 0.4649, 0.3166], ["O", 0.4076, 0.756, 0.5721], ["Lu", 0.9744, 0.8954, 0.289], ["Lu", 0.7788, 0.874, 0.8078], ["O", 0.9634, 0.4313, 0.77], ["O", 0.7017, 0.5617, 0.7468], ["O", 0.9504, 0.5378, 0.5689], ["O", 0.0391, 0.5091, 0.3325], ["O", 0.7388, 0.2132, 0.0933], ["Lu", 0.2597, 0.1444, 0.5968], ["Lu", 0.7993, 0.4113, 0.6801], ["O", 0.9372, 0.2939, 0.5715], ["Lu", 0.525, 0.83, 0.281], ["O", 0.6472, 0.8416, 0.6753], ["O", 0.7173, 0.3528, 0.5137], ["O", 0.8939, 0.2003, 0.8011], ["O", 0.2554, 0.0986, 0.9155], ["O", 0.8858, 0.7211, 0.8449], ["O", 0.2324, 0.916, 0.0701], ["Lu", 0.2098, 0.4294, 0.3604], ["Lu", 0.2399, 0.5264, 0.9328], ["Lu", 0.0114, 0.5642, 0.1482], ["Lu", 0.554, 0.4617, 0.8399], ["O", 0.1979, 0.2551, 0.745], ["O", 0.271, 0.709, 0.8844], ["O", 0.9342, 0.3801, 0.1261], ["Lu", 0.591, 0.224, 0.5844], ["O", 0.1047, 0.8583, 0.4461], ["Lu", 0.2472, 0.7535, 0.1567], ["Lu", 0.2556, 0.9067, 0.8844], ["O", 0.5781, 0.5638, 0.9936], ["O", 0.8663, 0.9878, 0.1617], ["O", 0.7719, 0.4097, 0.9349], ["O", 0.4732, 0.9526, 0.4389], ["O", 0.9505, 0.2514, 0.3255], ["O", 0.3808, 0.4012, 0.906], ["O", 0.1106, 0.7228, 0.6477], ["Lu", 0.0121, 0.6119, 0.7673], ["Lu", 0.7043, 0.952, 0.0869], ["O", 0.6405, 0.7547, 0.449], ["O", 0.9044, 0.0229, 0.4397], ["O", 0.4672, 0.6177, 0.7714], ["Lu", 0.4543, 0.5406, 0.1471], ["O", 0.337, 0.7719, 0.3206], ["O", 0.228, 0.5705, 0.4836], ["Lu", 0.7603, 0.8953, 0.5077], ["O", 0.1806, 0.2946, 0.4849], ["Lu", 0.2896, 0.8857, 0.4634], ["Lu", 0.7607, 0.6256, 0.9455], ["O", 0.048, 0.1926, 0.011], ["Lu", 0.9591, 0.3593, 0.9413], ["O", 0.0705, 0.0967, 0.6169], ["O", 0.1883, 0.5156, 0.7463], ["O", 0.5212, 0.5187, 0.5273], ["Lu", 0.592, 0.6642, 0.624], ["O", 0.4359, 0.7398, 0.1051], ["O", 0.8813, 0.7626, 0.4041], ["Lu", 0.4919, 0.7419, 0.9263], ["O", 0.5497, 0.6207, 0.2866], ["Lu", 0.5792, 0.4169, 0.3769], ["O", 0.8258, 0.6015, 0.1213], ["O", 0.7438, 0.0215, 0.9109], ["O", 0.7538, 0.4735, 0.3134], ["O", 0.5506, 0.0208, 0.197], ["O", 0.6882, 0.0695, 0.5868], ["Lu", 0.048, 0.6648, 0.4593], ["Lu", 0.096, 0.3811, 0.641], ["Lu", 0.4826, 0.9425, 0.6559], ["Lu", 0.2036, 0.0963, 0.1023], ["O", 0.5648, 0.3803, 0.1781], ["Lu", 0.0755, 0.1274, 0.8314], ["O", 0.0638, 0.7382, 0.2143], ["O", 0.2593, 0.0719, 0.4206], ["O", 0.6938, 0.8148, 0.2103], ["O", 0.435, 0.1457, 0.675], ["Lu", 0.5368, 0.2036, 0.1209], ["Lu", 0.4251, 0.1036, 0.3358], ["O", 0.3531, 0.1792, 0.1751], ["Lu", 0.3739, 0.2214, 0.8461], ["O", 0.2488, 0.5606, 0.1226]]}, "structure_after_r2scan": {"lattice_angstrom": [[11.284, 0.028, -0.028], [0.028, 11.415, -0.251], [-0.028, -0.251, 11.462]], "sites_fractional": [["O", 0.0789, 0.0677, 0.2431], ["Lu", 0.4148, 0.6342, 0.4189], ["O", 0.4354, 0.8954, 0.8339], ["O", 0.5321, 0.1981, 0.9425], ["Lu", 0.8727, 0.1185, 0.6146], ["Lu", 0.746, 0.4149, 0.13], ["O", 0.8796, 0.9223, 0.6557], ["Lu", 0.7415, 0.6698, 0.3069], ["O", 0.058, 0.5169, 0.974], ["O", 0.0817, 0.9452, 0.8158], ["Lu", 0.7185, 0.1997, 0.8997], ["O", 0.504, 0.2427, 0.4193], ["Lu", 0.889, 0.4042, 0.4252], ["O", 0.6388, 0.3028, 0.7494], ["O", 0.6749, 0.7926, 0.9543], ["Lu", 0.2895, 0.6563, 0.6797], ["Lu", 0.9231, 0.1731, 0.1624], ["Lu", 0.0599, 0.143, 0.4151], ["O", 0.2747, 0.9566, 0.6397], ["Lu", 0.0681, 0.9092, 0.6299], ["O", 0.385, 0.4725, 0.315], ["O", 0.4113, 0.7635, 0.5746], ["Lu", 0.975, 0.8971, 0.2894], ["Lu", 0.7836, 0.8712, 0.8105], ["O", 0.9593, 0.435, 0.7741], ["O", 0.7029, 0.5551, 0.7525], ["O", 0.9551, 0.5409, 0.566], ["O", 0.0472, 0.5087, 0.3342], ["O", 0.7364, 0.2128, 0.0947], ["Lu", 0.2608, 0.1426, 0.599], ["Lu", 0.7938, 0.3975, 0.6912], ["O", 0.9321, 0.2914, 0.5712], ["Lu", 0.5144, 0.838, 0.2516], ["O", 0.6453, 0.8414, 0.6838], ["O", 0.7114, 0.3524, 0.5189], ["O", 0.8921, 0.2029, 0.7997], ["O", 0.2547, 0.0978, 0.9177], ["O", 0.886, 0.7172, 0.8457], ["O", 0.228, 0.9169, 0.0676], ["Lu", 0.2172, 0.4333, 0.3768], ["Lu", 0.2382, 0.53, 0.9237], ["Lu", 0.0095, 0.5594, 0.1531], ["Lu", 0.5493, 0.4598, 0.8396], ["O", 0.1981, 0.2536, 0.7528], ["O", 0.2688, 0.7105, 0.8787], ["O", 0.9309, 0.3772, 0.1271], ["Lu", 0.5885, 0.2172, 0.5836], ["O", 0.1093, 0.8566, 0.4426], ["Lu", 0.243, 0.7541, 0.1486], ["Lu", 0.2507, 0.903, 0.8846], ["O", 0.5771, 0.5647, 0.9923], ["O", 0.8709, 0.9914, 0.1629], ["O", 0.77, 0.4039, 0.9367], ["O", 0.4757, 0.9468, 0.4163], ["O", 0.9497, 0.2572, 0.3282], ["O", 0.3786, 0.4007, 0.8994], ["O", 0.1098, 0.7276, 0.6434], ["Lu", 0.0033, 0.6141, 0.744], ["Lu", 0.7099, 0.9511, 0.0899], ["O", 0.6653, 0.7274, 0.473], ["O", 0.9109, 0.0217, 0.4427], ["O", 0.4642, 0.6129, 0.7693], ["Lu", 0.455, 0.5425, 0.1452], ["O", 0.3321, 0.771, 0.3118], ["O", 0.2384, 0.5823, 0.4888], ["Lu", 0.7594, 0.8873, 0.5098], ["O", 0.1829, 0.2974, 0.4935], ["Lu", 0.2943, 0.8881, 0.4579], ["Lu", 0.7637, 0.6235, 0.9466], ["O", 0.0449, 0.19, 0.0123], ["Lu", 0.9593, 0.3586, 0.9431], ["O", 0.0709, 0.1006, 0.6196], ["O", 0.1807, 0.5181, 0.7385], ["O", 0.5171, 0.5234, 0.5237], ["Lu", 0.5987, 0.658, 0.6308], ["O", 0.4351, 0.7511, 0.0959], ["O", 0.8876, 0.7647, 0.3996], ["Lu", 0.4916, 0.742, 0.922], ["O", 0.5481, 0.6393, 0.2794], ["Lu", 0.5768, 0.4121, 0.3819], ["O", 0.8234, 0.5989, 0.1237], ["O", 0.7492, 0.0202, 0.9164], ["O", 0.7509, 0.4742, 0.3182], ["O", 0.5492, 0.0239, 0.1852], ["O", 0.6887, 0.066, 0.5818], ["Lu", 0.0512, 0.6685, 0.4556], ["Lu", 0.0927, 0.3694, 0.6511], ["Lu", 0.4785, 0.9369, 0.6657], ["Lu", 0.2007, 0.0967, 0.1026], ["O", 0.562, 0.3814, 0.1797], ["Lu", 0.0758, 0.1259, 0.8329], ["O", 0.0628, 0.7366, 0.2101], ["O", 0.2605, 0.073, 0.4222], ["O", 0.6978, 0.8276, 0.2272], ["O", 0.436, 0.1421, 0.6776], ["Lu", 0.534, 0.203, 0.1197], ["Lu", 0.4229, 0.1032, 0.3334], ["O", 0.3507, 0.1794, 0.1787], ["Lu", 0.3728, 0.2177, 0.8485], ["O", 0.2652, 0.5679, 0.1084]]}, "run_times": ["r²SCAN and HSE06 on the channel's crystal in our DFT code (8 atoms): 8 s on 16 vCPUs (Intel Xeon).", "melt, quench and vibrations of the glass with PET-MAD, 6 runs (100 atoms): 776 to 1,995 s each on 4 vCPUs (AMD EPYC, Intel Xeon).", "r²SCAN relaxation of the glass in our DFT code, 6 runs (100 atoms): 135 to 831 s each on 16 vCPUs (AMD EPYC).", "levels of the glass in our DFT code, once with HSE06 and twice with dielectric-dependent PBE0, 6 runs (100 atoms): 531 to 915 s each on 16 vCPUs (AMD EPYC, Intel Xeon).", "melt and quench of the insulator on the channel with PET-MAD, 10 runs (275 atoms): 764 to 1,769 s each on 16 vCPUs (AMD EPYC, Intel Xeon).", "r²SCAN relaxation of the stack in our DFT code, 10 runs (371 atoms): 278 to 1,493 s each on 16 vCPUs (AMD EPYC, Intel Xeon)."]}